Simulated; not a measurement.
{"formula": "CsNaLaCl5", "space_group": "C2/c", "property": "orbital make-up of the electronic states", "method": {"name": "r²SCAN+rVV10, with Löwdin's projections of the states", "program": "our DFT code", "known_error": "In our tests on 61 crystals, our DFT code and VASP agreed within 0.05 eV on a centre and 1 point on a share nine times in ten, but another choice of orbitals often changes a share by 10 to 60% of itself, and typically moves a centre by 0.1 eV, or by 0.3 for an early metal's d and 0.7 for a metal's p."}, "notes": ["Our DFT code projects the states on free atoms' orbitals, made orthogonal by Löwdin's method, and our own script averages over energy, so counts and shares are approximate.", "A shell's centre is the mean energy of the middle 80% of its filled states, over all its element's atoms, and its marks are the means around their 10% and 90% points. Its count includes its share of the bonds, so a formally empty shell has one too.", "Energies are from the valence-band top, and states are counted down to −12 eV, or −17 for Cs 5p, La 5d and Cl 3p. A shell may have gaps between its marks, so its centre is a mean and needn't be a level. Weight in a distant band can pull a mark far out, and the centre too.", "The shares of the highest filled and the lowest empty state are means over any states that are degenerate with them. Those within 0.3 eV can differ, since a flatter band nearby can outweigh that state.", "The rest of the states lies in shells that aren't named, such as most elements' outer s, or in no orbital, as between the atoms. Most metals' empty p shells aren't projected on, so their neighbours' counts and shares take in part of that weight.", "The empty d shell of Cs isn't projected on, so the other atoms' shares take in part of that weight.", "The d shell of La is wide enough to take in part of the neighbours' states, so its weight in the filled states can be too high.", "The f shell of La is empty in the free atom, so its count is mixed in from other states, and its weight in the filled states depends much on the projection.", "r²SCAN puts the empty f levels of La too low, so their share of the lowest empty states can be too high.", "These states are calculated without spin–orbit coupling, which would split Cs 5p.", "The remaining notes are on the crystal's structure and ground state.", "The gap of a halide in r²SCAN+rVV10 is typically 25 to 35% too narrow, by our tests."], "structure": {"cell": {"a": 8.777, "b": 13.032, "c": 10.219, "beta": 106.81}, "sites": [["Cs", "4e", 0, 0.3504, 0.25], ["Na", "4e", 0, 0.6762, 0.25], ["La", "4a", 0, 0, 0], ["Cl", "4e", 0, 0.087, 0.25], ["Cl", "8f", 0.1046, 0.1937, 0.5972], ["Cl", "8f", 0.1843, 0.4395, 0.9535]], "relaxed_in": "r²SCAN+rVV10", "starting_structure": "a calculated one from the Alexandria database"}, "values": {"filled_shells": {"Cs 5p": {"electrons_per_atom": 6.0, "centre_eV": -5.59, "lower_mark_eV": -5.6, "upper_mark_eV": -5.5}, "La 5d": {"electrons_per_atom": 1.5, "centre_eV": null, "lower_mark_eV": null, "upper_mark_eV": -0.8}, "La 4f": {"electrons_per_atom": 0.2, "centre_eV": -0.58, "lower_mark_eV": -1.3, "upper_mark_eV": -0.2}, "Cl 3p": {"electrons_per_atom": 5.6, "centre_eV": -0.79, "lower_mark_eV": -1.7, "upper_mark_eV": -0.2}}, "shares_within_0.3_eV_of_the_valence_band_top_percent": {"Cl 3p": 97, "La 4f": 1, "La 5d": 1, "the rest": 2}, "shares_within_0.3_eV_of_the_conduction_band_bottom_percent": {"La 4f": 96, "La 5d": 2, "Cl 3p": 1, "the rest": 1}, "shares_of_the_highest_filled_state_percent": {"Cl 3p": 99, "the rest": 1}, "shares_of_the_lowest_empty_state_percent": {"La 4f": 98, "the rest": 2}}, "ground_state": {"method": "r²SCAN+rVV10", "program": "our DFT code", "energy_above_hull_meV_per_atom": 99, "magnetic_order": "none"}, "notes_on_the_results": {"notes": ["Part of La 5d lies far down, among the s bands, which pull its lower mark down to −13.0 eV, and can pull its centre too, which comes out at −3.00 eV, so neither is given as a value.", "The highest energy at which Cs 5p holds most of the states is −5.51 eV, and the next band begins 2.95 eV above that."]}, "run_times": {"this_property": ["Our DFT code, r²SCAN+rVV10 single point with density of states (16 atoms, 48 k-points, 384-point k-mesh for the density of states): 75 s on 16 vCPUs (Intel Xeon)."]}}